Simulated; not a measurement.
{"formula": "GaAs", "space_group": "F-43m", "property": "an insulator's gap by self-consistent GW, the same whatever the starting functional", "method": {"name": "QSGW, starting from the crystal as relaxed in r²SCAN", "program": "VASP 6.6.1; our DFT code", "as_run": ["QSGW, by VASP on top of our DFT code's G₀W₀, on the structure that r²SCAN relaxed in our DFT code, without spin–orbit coupling or phonons. Starting from HSE06, the levels and orbitals are iterated in both G and the screening."], "by_quantity": ["band gap, least direct gap: QSGW"], "in_general": "Quasiparticle self-consistent GW iterates the levels and orbitals until they reproduce themselves, so it doesn't depend on the starting functional. Its screening lacks the attraction between electrons and holes and is too weak, so its gaps were 0.55 eV wider than measured ones on average over 154 crystals (Großmann and colleagues, 2025). Spin–orbit coupling and phonons, which both narrow gaps, are left out. Our DFT code calculates the first step and VASP the further cycles. Our own scripts extrapolate the first step in plane waves and k-points, add the cycles' change, corrected for their coarse mesh, and interpolate onto denser bands."}, "notes": ["QSGW, by VASP on top of our DFT code's G₀W₀, on the structure that r²SCAN relaxed in our DFT code, without spin–orbit coupling or phonons. Starting from HSE06, the levels and orbitals are iterated in both G and the screening."], "structure": {"cell": {"a": 5.666}, "sites": [["Ga", "4a", 0, 0, 0], ["As", "4c", 0.25, 0.25, 0.25]], "relaxed_in": "r²SCAN", "starting_structure": "a measured one from the Crystallography Open Database"}, "values": {"band_gap_by_QSGW_in_eV": 1.74, "least_direct_gap_by_QSGW_in_eV": 1.74}, "notes_on_the_results": {"notes": ["Band gap by QSGW: 1.74 eV, direct, at Γ.", "Between the two edge states HSE06 gives a gap of 1.36 eV, one step of GW from it gives 1.66 and QSGW gives 1.74."], "on_the_method": {"caveats": ["The numerical error is about ±0.09 eV, its largest part from the first step's extrapolations."], "uncertainty_of_the_calculation": {"band gap": "0.09 eV"}}}, "run_times": {"this_calculation": ["Our DFT code, G₀W₀@HSE06 quasiparticle energies with their ground state, 2 runs (2 atoms, 117 bands, 100 eV screening cutoff): 2.8 min (7×7×7 k-mesh) and 3.7 min (128 k-points) on 4 vCPUs (Intel Xeon).", "Our DFT code, G₀W₀@r²SCAN quasiparticle energies with their ground state, 4 runs (2 atoms, 2×2×2 k-mesh): from 8 s (117 bands, 100 eV screening cutoff) to 3.4 min (1,536 bands, 600 eV screening cutoff) on 4 vCPUs (Intel Xeon), summing to 6.5 min.", "Our DFT code, r²SCAN single point with band energies, 2 runs (2 atoms, 8×8×8 k-mesh): 1 s (bands at 2 k-points) and 2 s (bands at 26 k-points) on 4 vCPUs (Intel Xeon)."]}}